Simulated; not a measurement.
{"formula": "In3GaO6", "space_group": "Ia-3", "property": "point defect", "of": {"defect": "N on O's site"}, "method": {"name": "HSE06 supercell at one k-point, with the atoms held where r²SCAN left them after a search in PBEsol, and corrected for its size", "program": "VASP 6.6.1, with our DFT code for the band gap and the permittivities, and pydefect 0.10.1 for the correction", "known_error": "Only two deep acceptors' levels were checked, which were 0.06 and 0.13 eV deeper than measured."}, "notes": ["The remaining notes are on the crystal's structure and ground state.", "The gap of an oxide of Zn, Cd, In or tetravalent Sn in r²SCAN is often half the real one."], "caution": "Some of these results are doubtful; see the notes after them.", "values": {"host_band_gap_eV": 2.75, "stable_charges": null, "transition_levels": [{"charges": "+3/+2", "above_valence_band_eV": 1.18, "below_conduction_band_eV": 1.57}, {"charges": "+2/0", "above_valence_band_eV": null, "below_conduction_band_eV": null}, {"charges": "0/-1", "above_valence_band_eV": 1.91, "below_conduction_band_eV": 0.84}]}, "structure": {"cell": {"a": 9.935}, "sites": [["In", "24d", 0.2864, 0, 0.25], ["Ga", "8a", 0, 0, 0], ["O", "48e", 0.0868, 0.1331, 0.6291]], "relaxed_in": "r²SCAN", "starting_structure": "an ordered model of a disordered alloy, made by putting other elements into a structure from the Materials Project or the Crystallography Open Database and relaxing it with the learned potential PET-OMat"}, "ground_state": {"method": "r²SCAN", "program": "our DFT code", "energy_above_hull_meV_per_atom": 39, "magnetic_order": "none"}, "notes_on_the_results": {"notes": ["Charges from +3 to −1 were calculated, in a supercell of 80 atoms whose images lie 9.9 Å apart. There, at one mean-value k-point, away from Γ, VASP relaxed 15 defect structures with PBEsol, and then, with r²SCAN, the best at each charge that the defect held. A relaxation stops, often at its first step in the second functional, once it is predicted to gain under 4 meV more in the first or 8 meV in the second, and that gain is counted. One that runs out of steps may have up to 50 meV left. The size correction (after Kumagai and Oba) uses a static permittivity of 11.2.", "VASP then ran HSE06 on five of the defect's structures and on the perfect cell, with the atoms held. Those are the states that were stable in r²SCAN or might become so, and the hybrid hasn't tested any other charge. The valence-band top is the perfect cell's highest level, moved by r²SCAN's step from its k-point to the true top, and the gap of 2.7 eV is HSE06's by our DFT code.", "The study in r²SCAN has these doubts. The closed shell at a charge of +1 came out unstable beside a stable open one, from whose structure it wasn't started. So a lower form or spin of it may have been missed, and its energy and levels aren't settled. That charge may be the lowest in mid-gap, so the energy there isn't settled. The hybrid ran only on its structures, so a level beside a charge of +1 isn't settled here either.", "As the Fermi level rises through the gap, the defect's charge seems to go from +3 to +2, then 0, then −1. (+3/+2) lies 1.18 eV above the valence-band top and 1.57 eV below the conduction-band bottom. (+2/0) isn't settled, and came out 1.47 eV above the valence-band top and 1.27 eV below the conduction-band bottom. It takes more than one electron at once (negative U), and there the charge +1 lies 0.27 eV higher. (0/−1) lies 1.91 eV above the valence-band top and 0.84 eV below the conduction-band bottom.", "Counting from the valence-band top, the study from r²SCAN's energies, in the same gap, has (+3/+2) at 1.13 eV; (+2/0) at 1.34 eV; (0/−1) at 2.02 eV. Not all of that study's levels are settled.", "At a charge of −1, it has 1 Ga at 1.97 Å and 3 In at 2.08 to 2.14 Å, where O had 1 Ga at 2.03 Å and 3 In at 2.13 to 2.22 Å. At a charge of 0, with one unpaired electron and 66% of the atoms' spin on one N, it has 1 Ga at 2.01 Å and 3 In at 2.15 to 2.31 Å, where O had 1 Ga at 2.03 Å and 3 In at 2.13 to 2.22 Å. At a charge of +2, with one unpaired electron and 85% of the atoms' spin on one N and one O, it has 1 O at 1.42 Å, 1 Ga at 2.08 Å and 1 In at 2.30 Å, where O had 1 Ga at 2.03 Å and 3 In at 2.13 to 2.22 Å, and lies 0.6 Å off the site, and one O atom has moved 1.0 Å towards the defect's site. At a charge of +3, with two unpaired electrons and 88% of the atoms' spin on one N and one O, it has 1 O at 1.29 Å, where O had 1 Ga at 2.03 Å and 3 In at 2.13 to 2.22 Å, and lies 0.7 Å off the site, and one O atom has moved 1.0 Å towards the defect's site.", "At a charge of +3, HSE06 leaves a force of 1.6 eV/Å, net of any in the perfect cell, on an atom, so that state might gain up to some tenths of an eV by relaxing.", "No charge more positive than +3 was calculated, though it may reach one, so a level may be missing. Each charge's spin was chosen in PBEsol, at a k-point that splits degenerate levels, so a higher one may be the true one. Only the nearest neighbours are listed, so longer bonds may be left out.", "HSE06 often makes so wide a gap too narrow, by a few tenths of an eV or, in the widest, by over 2 eV, so levels may lie further from one edge or both than is given, and one just inside the true gap may be missed.", "The remaining notes are on the crystal's structure and ground state.", "Another structure of this formula, one from Alexandria in space group R-3, lies 19 meV per atom below the crystal."]}, "run_times": {"this_property": ["Our DFT code, r²SCAN single point (40 atoms, 3×3×3 k-mesh): 15 s on 4 vCPUs (Intel Xeon Platinum 8259CL).", "Our DFT code, HSE06 single point with band energies (40 atoms, 3×3×3 k-mesh, bands at 2 k-points): 2.5 min on 16 vCPUs (AMD EPYC).", "Our DFT code, r²SCAN single point with band energies (40 atoms, 32 k-points, bands at 4 k-points): 28 s on 4 vCPUs (AMD EPYC).", "Our DFT code, r²SCAN DFPT Γ-point phonons, permittivity and Born charges with their ground state (40 atoms, 32 k-points, 32-point k-mesh for the density and further k-points of its own for the field's response): 2.5 min on 16 vCPUs (AMD EPYC).", "pydefect, finite-size charge corrections, 20 runs: 2 to 3 s each on 4 vCPUs (AMD EPYC), summing to 47 s.", "Its runs, timed or not, include those on the perfect crystal, and the semilocal search for the defect's structures."]}}